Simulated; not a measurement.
{"formula": "MgCrTiS4", "space_group": "Imma", "property": "magnetic ground state among collinear orders", "method": {"name": "r²SCAN", "program": "dft", "known_error": "On metals of V to Ni other than oxides and halides in our tests, it told rightly whether a magnet has a net moment or is an antiferromagnet in 82 of 96, made strong magnets' net moments 14% too large on average, and gave moments to 13 of 22 that have no magnetic order. Its competing phases and elements may have used one too. Put on one zero, their energies agreed within 0.13 meV per atom in nine of ten, but about one magnetic run in fifty ended in another state."}, "notes": ["The moments are spins alone, and a site's is that within a sphere whose radius is about 0.4 of its atom's shortest bond.", "A label such as S1 counts that element's sites, in the structure's order.", "The polarisation is averaged over about 0.1 eV.", "Without a U, r²SCAN can turn an insulating sulfide or selenide with moments into a metal, as r²SCAN did GaV₄S₈ in our tests, though most such metals had no gap in HSE06 either.", "r²SCAN can give a metal moments that are too large, or that the real one lacks, and can choose the wrong order."], "caution": "Some of these results are doubtful; see the notes after them.", "structure": {"cell": {"a": 7.221, "b": 7.317, "c": 10.313}, "sites": [["Mg", "4e", 0, 0.25, 0.6261], ["Cr", "4a", 0, 0, 0], ["Ti", "4c", 0.25, 0.25, 0.25], ["S", "8h", 0, 0.0175, 0.2363], ["S", "8i", 0.2245, 0.25, 0.0089]], "relaxed_in": "r²SCAN", "starting_structure": "a calculated one from the Materials Project"}, "values": {"magnetic_order": "ferromagnetic", "kind_of_order_is_decided_in_this_method": true, "net_moment_μB_per_formula_unit": 4.0, "magnetisation_T": 0.34, "site_moments_μB": {"Cr": 2.87, "Ti": 0.77, "S1": -0.04, "S2": -0.05}, "spin_polarisation_at_fermi_level_percent": 100, "whole_band_gap_of_the_insulating_spin_eV": 1.71, "list_of_orders": [{"order": "parallel spins", "energy_meV_per_magnetic_atom": 0}, {"order": "spins opposed in none of the Ti–Ti pairs at 3.61 Å, 1/4 of the Cr–Ti pairs at 3.64 Å and none of the Cr–Cr pairs at 3.66 Å", "energy_meV_per_magnetic_atom": 8.7}, {"order": "spins opposed in none of the Ti–Ti pairs at 3.61 Å, 1/4 of the Cr–Ti pairs at 3.64 Å and half of the Cr–Cr pairs at 3.66 Å", "energy_meV_per_magnetic_atom": 9.1}, {"order": "Cr opposed to Ti (spins opposed in none of the Ti–Ti pairs at 3.61 Å, all of the Cr–Ti pairs at 3.64 Å and none of the Cr–Cr pairs at 3.66 Å)", "energy_meV_per_magnetic_atom": 28}]}, "ground_state": {"method": "r²SCAN", "program": "dft", "energy_above_hull_meV_per_atom": 48}, "notes_on_the_results": {"notes": ["By their coarse meshes of k-points, the list's energies can be several meV off.", "This is the lowest state found from 18 collinear starts. The list's distances and energies, per Cr or Ti atom, are from rougher runs with fewer k-points, on the structure relaxed from parallel spins. With the two compared states relaxed and with the full k-points, the best other state of short period (spins opposed in half of the Ti–Ti pairs at 3.61 Å, 1/4 of Cr–Ti at 3.64 Å and none of Cr–Cr at 3.66 Å) lies 9.8 meV per Cr or Ti atom higher. An order that turns over less often, as with two layers up and two down, or unevenly, as with one spin in four, lies closer to parallel spins, at +5.0 meV per Cr or Ti atom with the full k-points, but isn't counted as the best other state. At least one more order whose period is longer than the shortest in its direction lies closer too, and isn't counted either. The list leaves out further states, from +11.2 up.", "It is a half-metal, with its gap in the minority spin."]}}